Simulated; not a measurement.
{"subject": "Diffusion of one Mo adatom on Ru(0001) with Cr in a quarter of its top layer", "series": ["Adatoms on Ru(0001) with Cr in a quarter of its top layer, in which the adatom changes", "Mo adatoms on Ru(0001), with a solute in a quarter of its top layer, in which the solute changes"], "substrate": "The cell has Cr₄Ru₆₀ and one adatom, in 10.76 × 10.76 Å at 60°, and is 21.9 Å high. It was cut from the hcp crystal (a = 2.691 Å in PBEsol, and r²SCAN+rVV10's c/a of 1.577), with close-packed rows along x, and its lowest 32 atoms are held. The added element's arrangement is a chosen model, p(2×2), and wasn't compared with others, such as mixed, clustered or misfitted ones. The clean slab was relaxed in each semilocal method, also from one random shake, which found nothing lower by over 0.02 eV. No other reconstruction was tried, whatever the real face does.", "method": {"PBEsol": "Plane-wave PAW in the DFT code, with a cutoff of 420 eV (the middle of a smooth one), 3 × 3 k-points centred on Γ, Gaussian smearing of 0.15 eV extrapolated to zero, and a dipole correction. Spin is collinear, with a free moment. Each site and saddle is converged to 0.03 eV/Å on DFT's own forces, and each saddle's DFT curvature along its path is negative or nearly zero, unless a doubt says otherwise. Forces had an SCF tolerance of 1e-6 eV an atom, which is looser than the default. Each energy had the default, and the program's search for lower electronic states. In a magnetic slab that search keeps the order of the slab's moments.", "r²SCAN+rVV10": "Converged in the same way at its own lattice constant (+0.2%), with a cutoff of 510 eV. PBEsol's points didn't give its barriers, so it had a search of its own, from those paths.", "RPBE": "Converged in the same way at its own lattice constant (+1.6%), with a cutoff of 420 eV. Its points began at PBEsol's, and it had no search of its own for other sites or paths.", "search": "The learned potential PET-OMat-S v1.0.0, corrected to this case's 17 PBEsol points, proposed the structures. From 9 unlike places it found 3 sites and traced 2 paths between sites, and 5 exchanges with one surface atom, of which DFT followed the lowest if it came within about 0.6 eV of the hops. Every energy here is DFT's, but which sites a saddle joins, and the stability of each point in other directions, rest on that corrected potential. An exchange that DFT didn't follow can still end far below the adatom's lowest site.", "left_out": "The energies have no zero-point or thermal part, and no spin–orbit coupling. The cell is neutral, and the surface has no defects but those named."}, "known_errors": ["No measurement on a strained, capped, alloyed or partly covered metal was compared. Against 87 measured barriers on flat faces, mostly of metals, r²SCAN+rVV10's median error is 26% (0.08 eV), more often too high than too low, which misses our mark of 20%. Between cases that share an adatom or a substrate and differ by over 0.1 eV, it has the right order in 169 of 186 pairs, with a mean error of 47% of the mean difference. The measurements have errors too, and those of different laboratories sometimes differ severalfold. On the 67 that all three have, the median errors are 25% in r²SCAN+rVV10, 26% in PBEsol and 19% in RPBE.", "Against 26 measured adsorption energies of metal atoms, nearly all on metals, r²SCAN+rVV10's median error is 26% (0.53 eV; always guessing the measured median gives 15%), and it binds too strongly in 21. That misses our mark of 10%.", "A harder search from other starts, begun on another potential, was made for 24 random cases of this sort. It changed none of 31 barriers by over 0.03 eV, and 2 more had a value in only one of the searches. Rearranged structures are only met by chance, and it met one over 0.1 eV below the usual search's lowest in 1 of those cases. In one its lowest site was 1.6 eV (20%) higher.", "In 15 random cases on flat metals, two more layers with a finer k-mesh and more vacuum changed barriers by a mean of 0.01 eV (2% of their mean size) and at most 0.03 eV, and adsorption energies by a mean of 0.04 eV (1% or less of their mean size) and at most 0.14 eV. In 1 case the larger cell gave no barrier. In one more the two cells' lowest sites were unlike structures, 2.8 eV apart.", "In 11 random cases on flat metals, a wider cell changed barriers by a mean of 0.01 eV (3% of their mean size) and at most 0.07 eV, and adsorption energies by a mean of 0.04 eV (1% of their mean size) and at most 0.11 eV. In one more the two cells' lowest sites were unlike structures, 1.1 eV apart."], "meanings": "An adsorption energy is from the clean slab and the free atom, and is negative where the atom binds. A barrier for hopping is the highest saddle on the lowest route that was found from the adatom's lowest site to a copy of it, less that site's energy. A structure counts as rearranged, and not as a site, if an atom of the slab has left its place, or if the adatom lies over 2 Å below where it would touch the slab from above (by covalent radii).", "energies_eV": {"barrier for hopping, in the easiest direction": {"PBEsol": 0.705, "r²SCAN+rVV10": 1.066, "RPBE": 0.795}, "adsorption energy": {"PBEsol": -6.159, "r²SCAN+rVV10": -5.155, "RPBE": -4.93}}, "agreement_between_methods": ["The barrier for hopping spans 0.361 eV among these 3 methods, or 42% of their mean size.", "The adsorption energy spans 1.229 eV among these 3 methods, or 23% of their mean size.", "They agree on the sign of each energy that more than one of them gives."], "rates_per_second": {"about": "At 25, 100, 250 and 400 °C, for crossing one copy of that saddle from the site that its barrier counts from, by transition-state theory with no tunnelling or recrossing. Every method takes PBEsol's prefactors, which treat the adatom alone, on a held slab, as a quantum harmonic oscillator. The prefactors haven't been checked against measurements, and an error of 0.1 eV in a barrier changes a rate 49-fold at 25 °C and 5.6-fold at 400 °C.", "hopping, in the easiest direction": {"prefactor": "3.2e12, 3.2e12, 3.2e12, 3.2e12 (from vibrations of 3.6, 3.6 and 7.6 THz at the site, and 4.2 and 7.2 THz across the saddle)", "PBEsol": "3.9e0, 9.7e2, 5.2e5, 1.7e7", "r²SCAN+rVV10": "3.1e-6, 1.3e-2, 1.7e2, 3.4e4", "RPBE": "1.2e-1, 5.9e1, 7.1e4, 3.6e6", "fastest_over_slowest": "1.3e6, 7.5e4, 3.0e3, 5.0e2"}}, "routes_in_PBEsol": {"barrier for hopping, in the easiest direction": "Routes of this height span the whole plane. On the corrected potential one of them has 2 moves, of 2.7 and 2.7 Å, and advances by (-5.4, 0.0) Å."}, "sites_and_saddles_in_PBEsol": {"lowest site": {"place": "an hcp hollow (above an atom of the second layer)", "nearest_neighbours_A": "3 Ru at 2.33", "height_over_the_clean_slab's_outermost_atom_A": 1.73, "most_displaced_atom_of_the_slab": "Ru, by 0.13 Å", "adatom's_Bader_charge_e": 0.43, "adatom's_Hirshfeld_moment_muB": 0.02, "cell's_moment_muB": 2.72, "change_in_the_work_function_eV": -0.61, "atoms_around_the_adatom_A": "Mo 0.00 0.00 0.00; Ru 1.43 -0.82 -1.65; Ru -1.43 -0.82 -1.65; Ru 0.00 1.65 -1.65; Cr 0.00 -3.13 -1.76; Cr -2.71 1.57 -1.76; Cr 2.71 1.57 -1.76; Ru 0.00 0.00 -3.79"}, "saddle of the hop": {"energy_over_the_lowest_site_eV": 0.705, "place": "0.4 Å from a bridge", "nearest_neighbours_A": "2 Ru at 2.26, 1 Cr at 2.59", "height_over_the_clean_slab's_outermost_atom_A": 1.71, "most_displaced_atom_of_the_slab": "Ru, by 0.16 Å", "adatom's_Bader_charge_e": 0.32, "adatom's_Hirshfeld_moment_muB": -0.11, "cell's_moment_muB": 1.85, "change_in_the_work_function_eV": -0.56, "adatom's_rough_share_of_the_motion_along_the_path": 0.93, "atoms_around_the_adatom_A": "Mo 0.00 0.00 0.00; Ru -0.44 -1.47 -1.66; Ru 1.05 1.12 -1.66; Cr -1.71 0.99 -1.68; Ru 2.31 -1.34 -1.66; Ru -3.08 -1.34 -1.70; Ru -0.38 3.34 -1.70; Ru 0.98 -0.56 -3.76; Ru -0.36 1.76 -3.76; Ru -1.70 -0.57 -3.76"}, "other site 1": {"energy_over_the_lowest_site_eV": 0.01, "place": "0.3 Å from an hcp hollow (above an atom of the second layer)", "nearest_neighbours_A": "1 Cr at 2.19, 2 Ru at 2.39", "height_over_the_clean_slab's_outermost_atom_A": 1.65, "most_displaced_atom_of_the_slab": "Cr, by 0.14 Å", "adatom's_Bader_charge_e": 0.29, "adatom's_Hirshfeld_moment_muB": 0.01, "cell's_moment_muB": 0.88, "change_in_the_work_function_eV": -0.49, "atoms_around_the_adatom_A": "Mo 0.00 0.00 0.00; Cr -1.22 -0.70 -1.67; Ru 1.64 -0.69 -1.59; Ru 0.22 1.77 -1.59; Ru -2.46 1.68 -1.61; Ru 0.22 -2.97 -1.61; Ru 0.23 0.13 -3.70; Ru 2.94 1.70 -1.63"}}, "in_the_other_searches": {"r²SCAN+rVV10": {"lowest site": {"place": "an hcp hollow (above an atom of the second layer)", "nearest_neighbours_A": "3 Ru at 2.34", "size_of_the_adatom's_moment_muB": 0.09}, "saddle of the easiest hop": {"place": "0.3 Å from an fcc hollow (above no atom of the second layer)", "nearest_neighbours_A": "1 Ru at 2.27, 1 Cr at 2.28, 1 Ru at 2.50", "size_of_the_adatom's_moment_muB": 0.83}}}, "clean_surface": {"work_function_eV": {"PBEsol": 5.06, "r²SCAN+rVV10": 4.97, "RPBE": 4.68}, "top_layer's_d_band_centre_from_the_Fermi_level_eV": {"PBEsol": {"Cr": -0.2, "Ru": -1.44}}, "largest_Hirshfeld_moment_of_an_atom_muB": {"PBEsol": 0.55, "r²SCAN+rVV10": 3.19, "RPBE": 2.56}}, "free_atom": {"moment_muB": {"PBEsol": 6.0, "r²SCAN+rVV10": 6.0, "RPBE": 6.0}}, "run_times": ["r²SCAN+rVV10 relaxation of a bulk metal in the DFT code (2 atoms): 12 s on 8 vCPUs (AMD EPYC).", "r²SCAN+rVV10 relaxation of a clean slab (64 atoms): 404 s on 16 vCPUs (AMD EPYC).", "PBEsol relaxation of a bulk metal in the DFT code (2 atoms): 8 s on 8 vCPUs (AMD EPYC).", "PBEsol relaxation of a clean slab, 2 runs (64 atoms): 143 to 1,221 s each on 16 vCPUs (Intel Xeon).", "search for sites and paths on the learned potential PET-OMat-S v1.0.0 (65 atoms): 216 s on 8 vCPUs (Intel Xeon).", "PBEsol single points that steer the search in the DFT code, 3 runs (65 atoms): 368 to 658 s each on 16 vCPUs (AMD EPYC 9755, Intel Xeon).", "search for sites and paths on the learned potential PET-OMat-S v1.0.0, corrected to the DFT points so far, 4 runs (65 atoms): 164 to 329 s each on 8 vCPUs (AMD EPYC, Intel Xeon).", "PBEsol points that settle a minimum, and its search for lower states, in the DFT code, 2 runs (65 atoms): 617 to 1,477 s each on 16 vCPUs (Intel Xeon).", "PBEsol points that settle a saddle, and its search for lower states, in the DFT code (65 atoms): 3,131 s on 16 vCPUs (Intel Xeon).", "PBEsol single point of a clean slab, with the search for lower states, in the DFT code (64 atoms): 1,240 s on 16 vCPUs (AMD EPYC).", "PBEsol states of a free atom in the DFT code (1 atoms): 10 s on 8 vCPUs (AMD EPYC).", "PBEsol single points for the adatom's vibrations in the DFT code, 2 runs (65 atoms): 309 to 963 s each on 16 vCPUs (AMD EPYC, Intel Xeon).", "r²SCAN+rVV10 single point of a clean slab, with the search for lower states, in the DFT code (64 atoms): 789 s on 16 vCPUs (Intel Xeon).", "r²SCAN+rVV10 states of a free atom in the DFT code (1 atoms): 32 s on 8 vCPUs (AMD EPYC).", "r²SCAN+rVV10 points that settle a minimum, and its search for lower states, in the DFT code, 2 runs (65 atoms): 887 to 1,752 s each on 16 vCPUs (Intel Xeon).", "r²SCAN+rVV10 points that settle a saddle, and its search for lower states, in the DFT code, 2 runs (65 atoms): 782 to 1,930 s each on 16 vCPUs (Intel Xeon 6975P-C).", "r²SCAN+rVV10 single points that steer the search in the DFT code, 2 runs (65 atoms): 259 to 765 s each on 16 vCPUs (Intel Xeon).", "RPBE relaxation of a bulk metal in the DFT code (2 atoms): 8 s on 8 vCPUs (AMD EPYC).", "RPBE relaxation of a clean slab, 2 runs (64 atoms): 44 to 247 s each on 16 vCPUs (Intel Xeon).", "RPBE single point of a clean slab, with the search for lower states, in the DFT code (64 atoms): 235 s on 16 vCPUs (Intel Xeon).", "RPBE states of a free atom in the DFT code (1 atoms): 9 s on 8 vCPUs (AMD EPYC).", "RPBE points that settle a minimum, and its search for lower states, in the DFT code, 2 runs (65 atoms): 268 to 574 s each on 16 vCPUs (AMD EPYC, Intel Xeon).", "RPBE points that settle a saddle, and its search for lower states, in the DFT code (65 atoms): 535 s on 16 vCPUs (Intel Xeon)."]}